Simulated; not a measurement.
{"formula": "CuCdBr4", "space_group": "P2_1/c", "property": "magnetic ground state among collinear orders", "method": {"name": "r²SCAN+rVV10", "program": "dft", "known_error": "On insulators without a U in our tests, it told rightly whether a magnet has a net moment or is an antiferromagnet in 124 of 135, missed measured ordered moments by 0.4 μB on average, and gave an order to 9 of 22 that really have none. Its competing phases and elements may have used any of our builds. Put on one zero, their energies agreed within 0.13 meV per atom in nine of ten, but about one magnetic run in fifty ended in another state."}, "notes": ["The moments are spins alone, and a site's is that within a sphere whose radius is about 0.4 of its atom's shortest bond.", "A label such as Br1 counts that element's sites, in the structure's order.", "Without a U, the gap in r²SCAN+rVV10 of a compound with moments on an open d shell can be several times too narrow."], "caution": "Some of these results are doubtful; see the notes after them.", "structure": {"cell": {"a": 6.572, "b": 3.955, "c": 13.681, "beta": 116.58}, "sites": [["Cu", "2a", 0, 0, 0], ["Cd", "2d", 0.5, 0, 0.5], ["Br", "4e", 0.1887, -0.0012, 0.8791], ["Br", "4e", 0.2787, 0.5969, 0.1248]], "relaxed_in": "r²SCAN+rVV10", "starting_structure": "a calculated one from the Alexandria database"}, "values": {"magnetic_order": "antiferromagnetic", "kind_of_order_is_decided_in_this_method": true, "net_moment_μB_per_formula_unit": 0.0, "site_moments_μB": {"Cu": [0.5, -0.5], "Br1": [0.08, -0.08], "Br2": [0.09, -0.09]}, "list_of_orders": [{"order": "the ground state's order (spins opposed in none of the Cu–Cu pairs at 3.96 Å, all at 6.57 Å and all at 7.13 Å)", "energy_meV_per_magnetic_atom": -2.4}, {"order": "spins opposed in none of the Cu–Cu pairs at 3.96 Å, all at 6.57 Å and half at 7.13 Å", "energy_meV_per_magnetic_atom": -1.6}, {"order": "spins opposed in all of the Cu–Cu pairs at 3.96 Å, none at 6.57 Å and half at 7.13 Å", "energy_meV_per_magnetic_atom": -1.3}, {"order": "spins opposed in none of the Cu–Cu pairs at 3.96 Å, all at 6.57 Å and none at 7.13 Å", "energy_meV_per_magnetic_atom": -0.6}, {"order": "parallel spins", "energy_meV_per_magnetic_atom": 0}]}, "ground_state": {"method": "r²SCAN+rVV10", "program": "dft", "energy_above_hull_meV_per_atom": 29}, "notes_on_the_results": {"notes": ["By their coarse meshes of k-points, the list's energies can be several meV off.", "Spins are parallel out to 3.96 Å, and opposed in all of the Cu–Cu pairs at 6.57 Å and in all at 7.12 Å. The spins form alternating (1 0 −2) layers, 5.7 Å apart.", "This is the lowest state found from 14 collinear starts. The list's distances and energies, per Cu, are from rougher runs with fewer k-points, on the structure relaxed from parallel spins. With the two compared states relaxed and with the full k-points, this state lies 2.5 meV per Cu below parallel spins. The list leaves out further states, from −0.1 up."]}}